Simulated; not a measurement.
{"formula": "CuCd2GaTe4", "space_group": "I-42m", "property": "surface energy and band edges", "of": {"face": "(1 1 0)", "terminations": ["CuGaTe2, with Cd2Te2 at 2.20 Å beneath it as cut", "Cd2Te2, with CuGaTe2 at 2.20 Å beneath it as cut"]}, "method": {"name": "r²SCAN+rVV10 on a slab, with HSE06 for the band edges that are marked so", "program": "dft", "known_error": "In our tests on ten faces, ionisation energies were on average 0.4 eV off in HSE06 and 0.8 in r²SCAN, and up to 1.1 and 1.7 too low (MgO), and seven faces' affinities 0.3 and 0.4 eV off on average, and up to 0.9 and 1.2; the surface energy is untested."}, "notes": ["The cut breaks 3.6 Cd–Te (2.80 Å), 1.8 Cu–Te (2.59 Å) and 1.8 Ga–Te (2.65 Å) bonds per nm², for the two new faces together.", "The slab's two sides differ, so its energy and stress are their means, and any pair of numbers is in the order of the terminations.", "The slab is bare and stoichiometric. A learned potential (PET-OMat) chose its cut and starting positions, from which r²SCAN+rVV10 relaxed it, with its middle held. A reconstruction may have been missed.", "The remaining notes are on the crystal's structure and ground state.", "r²SCAN+rVV10 puts Cu's and Ag's filled d levels too high, so such a compound's gap is typically 0.6 to 1.1 eV too narrow, and can close.", "With spin–orbit coupling a gap in r²SCAN+rVV10 is usually too narrow, so it needn't be nearer the real one than the gap without."], "values": {"mean_surface_energy_J_per_m2": 0.42, "ionisation_energy_eV": [5.11, 5.07], "electron_affinity_eV": [4.31, 4.27], "ionisation_energy_hse06_eV": [5.42, 5.41], "electron_affinity_hse06_eV": [4.09, 4.07], "mean_tensile_surface_stress_averaged_over_directions_N_per_m": 0.4, "outer_atoms_move_out_from_slab_middle_A": [{"Cu": -0.58, "Ga": -0.56, "Te": 0.27}, {"Te": {"least": -0.02, "greatest": 0.36}, "Cd": -0.6}]}, "structure": {"cell": {"a": 6.217, "c": 12.656}, "sites": [["Cu", "2a", 0, 0, 0], ["Cd", "4d", 0, 0.5, 0.25], ["Ga", "2b", 0, 0, 0.5], ["Te", "8i", 0.246, 0.246, 0.1125]], "relaxed_in": "r²SCAN+rVV10", "starting_structure": "a calculated one from the Materials Project", "slab": {"atoms": 40, "thickness_A": 22.0, "surface_cell": {"a": 7.71, "b": 7.71, "gamma": 110.4}}}, "ground_state": {"method": "r²SCAN+rVV10", "program": "dft", "energy_above_hull_meV_per_atom": 24, "magnetic_order": "none"}, "notes_on_the_results": {"notes": ["The values leave out spin–orbit coupling, which takes the crystal's gap from 0.80 to 0.58 eV, and can move both band edges."]}, "run_times": {"this_property": ["The learned potential PET-OMat, first guess at the structure, which DFT may not use (8 atoms): 10 s on 4 vCPUs (AMD EPYC).", "The learned potential PET-OMat, screening and relaxations of candidate slabs, 3 runs (at most 128 atoms): from 50 s (1 face) to 3.6 min (13 faces) on 16 vCPUs (AMD EPYC), summing to 5.3 min.", "r²SCAN+rVV10 single point (40 atoms, 16 k-points, cell with vacuum): 4 s on one H100 GPU.", "r²SCAN+rVV10 single point, 8 runs: from 10 s (8 atoms, 128 k-points) to 2.7 min (24 atoms, 16 k-points, cell with vacuum) on 4 vCPUs, summing to 9.6 min.", "r²SCAN+rVV10 single point, 4 runs (cell with vacuum): from 26 s (24 atoms, 25 k-points) to 1.9 min (64 atoms, 10 k-points) on 16 vCPUs (AMD EPYC), summing to 4.5 min.", "r²SCAN+rVV10 relaxation in a fixed cell, 2 runs (9 k-points, cell with vacuum): 5 s (24 atoms, 5 steps) and 6 s (40 atoms, 6 steps) on one H100 GPU.", "r²SCAN+rVV10 relaxation in a fixed cell, 4 runs (cell with vacuum): from 13 s (16 atoms, 16 k-points, 5 steps) to 4.4 min (64 atoms, 8 k-points, 6 steps) on 16 vCPUs (AMD EPYC), summing to 6.8 min.", "r²SCAN+rVV10 single point with band energies, 2 runs: 12 s (8 atoms, 75 k-points, bands at 1 k-point) and 4.3 min (40 atoms, 16 k-points, bands at 13 k-points, cell with vacuum) on 4 vCPUs.", "r²SCAN+rVV10 single point with band energies, 2 runs (cell with vacuum): 41 s (24 atoms, 25 k-points, bands at 16 k-points) and 3.8 min (64 atoms, 10 k-points, bands at 14 k-points) on 16 vCPUs (AMD EPYC).", "HSE06 single point with band energies (8 atoms, 75 k-points, bands at 1 k-point): 24 s on 16 vCPUs (AMD EPYC 9R45).", "HSE06 single point, 2 runs (9 k-points, cell with vacuum): 5.2 min (16 atoms) and 11 min (24 atoms) on 16 vCPUs.", "HSE06 single point (48 atoms, 6 k-points, cell with vacuum): 4.7 h on 32 vCPUs (AMD EPYC).", "Together these used 162 vCPU-hours and 15 s of an H100.", "These runs were for 3 cuts of its faces together."]}}